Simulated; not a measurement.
{"step": "CHCN* → CH* + CN*", "face": "RuAl(110)", "about": "Part of a network of reactions for the thermal atomic layer deposition of RuAl on itself. The slab was cut from the crystal at rev-vdW-DF2's lattice (a = 2.993 Å), and is 6.3 Å thick, with its lowest 50% of atoms held and Al and Ru outermost. In rev-vdW-DF2 its surface energy is 42% above that of the lowest face that was tried, (100), at chemical potentials midway between those of the film's equilibria with its two neighbouring solids. In rev-vdW-DF2's tests of this slab with Cl, CO and an adatom, a finer k-mesh than the energies' moved an energy of adsorption by up to 0.007 eV (0.4%), a wider cell (where the site was the same) by 0.01 eV (0.6%), and more held layers by 0.05 eV (2.7%), where the percentages are of those energies' mean size. The clean slab has no moment in rev-vdW-DF2, but r²SCAN+rVV10 has a magnetic state that is 1 meV an atom lower, which isn't used.", "method": "Plane-wave PAW DFT in our DFT code. rev-vdW-DF2 made the structures and vibrations, from starts that learned potentials proposed, and r²SCAN+rVV10, optB88-vdW and RPBE are single points on those structures. optB88-vdW is close kin to rev-vdW-DF2, so their agreement shows little, and RPBE has no dispersion, so it binds large fragments too weakly. A star marks what is adsorbed. Each fragment is alone in its cell on a clean face, where a film that grows is crowded and rough. Energies are electronic, with no zero-point energy unless they say so. The slab is Al32Ru32, with its lowest 32 atoms held, in a cell of 1.01 nm² by 22.5 Å, with a dipole correction. Its k-mesh is 2×2 shifted for structures and 3×3 for energies, which are extrapolated from a Gaussian smearing of 0.2 eV. Each energy had a search for lower electronic states. rev-vdW-DF2's also tested for a magnet, and the other methods have spin only where it found one. Wavenumbers are with the slab held still, so by the reduced mass the stretch of a bond to one of its atoms is too low, by up to about half where that atom is much the lighter. Reactants and products are each at their lowest found, and apart, from runs that aren't among those timed here. Atoms count as bonded within 1.22 times the sum of their covalent radii plus 0.1 Å, and hollows of different stacking aren't told apart.", "search": "The learned potential PET-MAD began 18 scans and 40 guesses with the bonds half made, and refined the lowest, which it also tried at 24 other places. Another learned potential climbed from 32 copies of the lowest tops. DFT tried 1 of the lowest paths, and a lower one may exist. Moves between sites and conformers are taken to be faster than the step. One calculator jumped between all these structures, which is the likely cause of any warning on its trajectory's energy.", "known_errors": ["Against 15 barriers of small molecules on Ru, Rh, Ir and NiAl, derived from measurements (three are those of functionals that match molecular beams, one of them RPBE), the mean absolute error was 0.41 eV (46% of the mean size) in rev-vdW-DF2, 0.50 (55%) in r²SCAN+rVV10, 0.35 (39%) in optB88-vdW and 0.16 (18%) in RPBE. On average rev-vdW-DF2 put the 7 from the gas 0.56 eV (77%) too low, the 5 splittings on the surface 0.29 eV (31%) too low and the 3 recombinations 0.28 eV (22%) too high. In rev-vdW-DF2, 29 differences between them of over 0.2 eV (0.87 on average) were 58% off, and 86% had the right sign. So rev-vdW-DF2 missed our pass mark (0.2 eV and 25%, with differences under 50% off and 85% right in sign). RPBE met it. Trends between faces are barely tested. No measured case had a halogen, a precursor or a large ligand, or was on Mo or a silicide.", "A random 162 steps were searched again on PET-MAD alone, about three times as hard and from another seed. In rev-vdW-DF2 its top was over 0.1 eV lower (about 14% of a typical barrier) in 24, and that much higher in 11. Only 10 of the lower ones were converged saddles that lead to the products, and those were at most 0.5 eV lower.", "As a test of the program alone, VASP made r²SCAN+rVV10 single points on the same structures for 1099 steps of smaller fragments without spin. Its barriers differed from our DFT code's by a mean 0.004 eV (0.6% of their mean size), and by at most 0.03."], "outcome": "The top is a saddle that was converged on DFT's forces, with a negative curvature along its mode. DFT relaxations from its two sides gave the structures before and after it. Those could stop at 0.05 eV/Å, so either may be a shelf and no true minimum.", "top_above_the_reactants_eV": {"rev-vdW-DF2": 0.49, "r²SCAN+rVV10": 0.45, "optB88-vdW": 0.5, "RPBE": 0.51, "range": "0.06 eV, 12% of their mean size (0.05 eV without RPBE)"}, "reaction_energy_eV": {"rev-vdW-DF2": -0.84, "r²SCAN+rVV10": -1.0, "optB88-vdW": -0.85, "RPBE": -0.83, "range": "0.17 eV, 19% of their mean size (0.16 eV without RPBE)", "signs": "agree"}, "rates": {"about": "By transition-state theory, at kT/h over the highest in free energy of the top and the two sides, with no tunnelling, diffusion or count of equivalent paths. Where two fragments meet, a constant is per site, and is to be multiplied by both coverages. The adsorbate's atoms vibrate harmonically on a rigid slab, with imaginary modes and those under 50 cm⁻¹ raised to that, which understates the entropy of what is loosely bound.", "°C": [200, 300, 400], "forward": {"rev-vdW-DF2_zero_point_change_to_the_top_eV": -0.05, "rev-vdW-DF2_prefactor_over_the_top_at_300_°C_per_s": "1.0e+13", "log10_rate_constant_per_s": {"rev-vdW-DF2": [8.3, 9.2, 9.8], "r²SCAN+rVV10": [8.7, 9.5, 10.1], "optB88-vdW": [8.2, 9.1, 9.7], "RPBE": [8.1, 9.0, 9.7], "range": [0.6, 0.5, 0.4], "range_without_RPBE": [0.5, 0.4, 0.4]}}, "backward": {"rev-vdW-DF2_zero_point_change_to_the_top_eV": -0.02, "rev-vdW-DF2_prefactor_over_the_top_at_300_°C_per_s": "4.4e+12", "log10_rate_constant_per_s": {"rev-vdW-DF2": [-1.4, 1.1, 2.8], "r²SCAN+rVV10": [-2.7, 0.0, 1.9], "optB88-vdW": [-1.6, 0.9, 2.7], "RPBE": [-1.5, 1.0, 2.8], "range": [1.3, 1.1, 0.9], "range_without_RPBE": [1.3, 1.1, 0.9]}}}, "in_rev-vdW-DF2": {"apart": {"CHCN*": "C to 2 Ru; C to 1 Al and 1 Ru; N to 2 Al and 1 Ru", "CH*": "C to 2 Al and 2 Ru", "CN*": "C to 2 Al and 1 Ru; N to 2 Al and 1 Ru"}, "along_the_path": {"before": {"eV_against_the_top_on_the_structures_mesh": -0.48, "parting_C1–C3_Å": 1.43, "bonded": "C to 1 Al and 2 Ru; C to 1 Al and 1 Ru; N to 2 Al and 1 Ru"}, "top": {"eV_against_the_top_on_the_structures_mesh": 0.0, "parting_C1–C3_Å": 1.84, "bonded": "C to 1 Al and 2 Ru; C to 2 Al and 1 Ru; N to 2 Al and 1 Ru"}, "after": {"eV_against_the_top_on_the_structures_mesh": -0.83, "parting_C1–C3_Å": 2.73, "bonded": "C to 1 Al and 2 Ru; C to 2 Al and 1 Ru; N to 2 Al and 1 Ru"}}, "at_the_top": {"bonds_to_the_slab_Å": {"C1–Ru(s)": [1.94, 2.05], "C1–Al(s)": [2.44], "C3–Ru(s)": [1.97], "C3–Al(s)": [2.29, 2.33], "N4–Ru(s)": [2.03], "N4–Al(s)": [2.19, 2.31]}, "own_bonds_Å": {"C1–H2": 1.1, "C1–C3": 1.84, "C3–N4": 1.25}, "bader_charge_e": -1.56, "bader_charges_e": {"C1": -0.54, "H2": 0.1, "C3": 0.3, "N4": -1.41}, "work_function_eV": {"clean": 4.91, "with_it": 4.8}, "d_band_centre_of_the_bonded_atoms_when_clean_eV": -0.83, "largest_move_of_a_slab_atom_Å": 0.19, "wavenumbers_cm-1": "495i 153 286 333 402 405 475 548 632 890 1508 2993", "structure_Å": "C1 0.00 0.00 1.39; H2 0.02 -0.21 2.47; C3 -0.07 1.84 1.40; N4 -1.10 2.56 1.41; Al(s) -1.61 1.06 -0.10; Ru(s) 1.22 1.06 0.13; Ru(s) -0.62 -1.29 0.08; Al(s) 0.35 3.59 -0.07; Ru(s) -2.31 3.53 0.11"}}, "run_times": ["a search for a fragment's poses with the learned potential PET-MAD (68 atoms): 274 s on 16 vCPUs (AMD EPYC).", "a search for a step's saddles with the learned potential PET-MAD (68 atoms): 359 s on 16 vCPUs (Intel Xeon).", "rev-vdW-DF2 search for a saddle and its ends in our DFT code, with the learned potential PET-MAD choosing the steps (68 atoms): 254 s on 16 vCPUs (Intel Xeon).", "rev-vdW-DF2 relaxation of a slab in our DFT code (64 atoms): 22 s on 16 vCPUs (AMD EPYC).", "rev-vdW-DF2 single point on a slab in our DFT code, with a search for lower electronic states, 3 runs (64 to 68 atoms): 40 to 566 s each on 16 vCPUs (AMD EPYC, Intel Xeon).", "r²SCAN+rVV10 single point on a slab in our DFT code, with a search for lower electronic states, 2 runs (64 to 68 atoms): 60 to 84 s each on 16 vCPUs (AMD EPYC).", "optB88-vdW single point on a slab in our DFT code, with a search for lower electronic states, 2 runs (64 to 68 atoms): 45 to 61 s each on 16 vCPUs (AMD EPYC, Intel Xeon).", "RPBE single point on a slab in our DFT code, with a search for lower electronic states, 2 runs (64 to 68 atoms): 22 to 33 s each on 16 vCPUs (AMD EPYC, Intel Xeon).", "searches for saddles and their ends with a learned potential, and not DFT (68 atoms): 11 s on one shared H100.", "rev-vdW-DF2 force constants of an adsorbate by finite differences in our DFT code (68 atoms): 675 s on 16 vCPUs (Intel Xeon)."]}